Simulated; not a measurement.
{"formula": "YMn6AlGe5", "space_group": "P-6m2", "property": "relaxed structure and formation energy", "method": {"name": "r²SCAN", "program": "dft", "known_error": "On magnetic metals in our tests, it missed measured formation enthalpies by 0.08 eV per atom and volumes by 2% on average. Its competing phases and elements may have used any of our builds. Put on one zero, their energies agreed within 0.13 meV per atom in nine of ten, but about one magnetic run in fifty ended in another state."}, "notes": ["A learned potential took the relaxation's first steps, and DFT finished it. No distortion of lower symmetry was looked for, except any that an order of spins or orbitals brings, so the crystal may be unstable against one.", "The hull is built from a list of measured and predicted phases of these elements, in the same method. Most of those were relaxed by a learned potential and then loosely by DFT, which in a few left the potential's cell as it was.", "In our tests the cohesive energies of 22 transition metals missed by 0.4 eV per atom on average, and a compound carries its elements' errors in proportion.", "The states at the Fermi level are averaged over about 0.1 eV.", "A label such as Ge1 counts that element's sites, in the structure's order.", "The formation energy is relative to hcp Y (ferromagnetic in r²SCAN, unlike the real metal; the moments lower that metal by about 40 meV per Y atom), antiferromagnetic δ-Mn (lower in r²SCAN than its usual form), fcc Al and diamond Ge.", "Our list of phases has no other structure of this formula, so none was compared.", "A non-collinear magnetic order, of which none was calculated, may be lower.", "r²SCAN can give a metal moments that are too large, or that the real one lacks, and can choose the wrong order.", "r²SCAN's large moments on Mn made several metals' volumes over 5% too large in our tests."], "caution": "Some of these results are doubtful; see the notes after them.", "structure": {"cell": {"a": 5.245, "c": 8.285}, "sites": [["Y", "1a", 0, 0, 0], ["Mn", "6n", 0.5008, 0.4992, 0.2489], ["Al", "1d", "1/3", "2/3", 0.5], ["Ge", "1c", "1/3", "2/3", 0], ["Ge", "1e", "2/3", "1/3", 0], ["Ge", "1f", "2/3", "1/3", 0.5], ["Ge", "2g", 0, 0, 0.3472]], "relaxed_in": "r²SCAN", "before_relaxation": {"source": "a calculated one, made by putting other elements into a structure from the Materials Project or the Crystallography Open Database and relaxing it with the learned potential PET-OMat", "space_group": "P-6m2", "cell": {"a": 5.138, "c": 8.234}, "sites": [["Y", "1a", 0, 0, 0], ["Mn", "6n", 0.5008, 0.4992, 0.2477], ["Al", "1d", "1/3", "2/3", 0.5], ["Ge", "1c", "1/3", "2/3", 0], ["Ge", "1e", "2/3", "1/3", 0], ["Ge", "1f", "2/3", "1/3", 0.5], ["Ge", "2g", 0, 0, 0.3443]]}}, "values": {"formation_energy_eV_per_atom": -0.298, "energy_above_hull_meV_per_atom": 49, "cohesive_energy_eV_per_atom": 3.87, "band_gap_eV": 0.0, "states_at_fermi_level_per_eV_per_atom": 0.48, "unenhanced_sommerfeld_coefficient_mJ_per_K2_per_mol_of_atoms": 1.13, "density_g_per_cm3": 6.8, "volume_Å3_per_atom": 15.18, "magnetic_order": "antiferromagnetic", "kind_of_order_is_decided_in_this_method": true, "net_moment_μB_per_formula_unit": 0.0, "dimensions_of_bonding": 3, "is_polar": false, "nearest_neighbours_Å": {"Ge–Ge": 2.53, "Mn–Ge": 2.55, "Mn–Al": 2.58, "Y–Ge": 2.88}, "neighbours": {"Y": "8 Ge (2 at 2.88 and 6 at 3.03 Å) and 12 Mn at 3.34 Å", "Mn": "5 Ge at 2.55 to 2.75 Å, 1 Al at 2.58 Å, 4 Mn (2 at 2.61 and 2 at 2.64 Å) and 2 Y at 3.34 Å", "Al": "6 Mn at 2.58 Å and 9 Ge (3 at 3.03 and 6 at 3.28 Å)", "Ge1 and Ge2": "6 Mn at 2.55 to 2.56 Å, 3 Y at 3.03 Å and 3 Ge at 3.03 Å", "Ge3": "6 Mn at 2.57 Å and 3 Al at 3.03 Å", "Ge4": "1 Ge at 2.53 Å, 6 Mn at 2.75 Å, 1 Y at 2.88 Å and 3 Al at 3.28 Å"}, "lowest_mixture_of_other_formulas": [{"formula": "YMn2Ge2", "space_group": "I4/mmm", "share_of_atoms": 0.385, "formation_energy_eV_per_atom": -0.588, "structure_is_from": "the Materials Project"}, {"formula": "Mn5Ge3", "space_group": "P6_3/mcm", "share_of_atoms": 0.369, "formation_energy_eV_per_atom": -0.193, "structure_is_from": "the Materials Project"}, {"formula": "MnAl", "space_group": "P4/mmm", "share_of_atoms": 0.154, "formation_energy_eV_per_atom": -0.324, "structure_is_from": "the Materials Project"}, {"formula": "Ge", "share_of_atoms": 0.092}], "energy_above_that_mixture_meV_per_atom": 49}, "notes_on_the_results": {"notes": ["In its magnetic order, a distortion strains the crystal by up to 0.3% and shifts atoms by up to 0.09 Å, which is averaged out in the structure that is given."]}, "run_times": {"relaxation_and_ground_state": ["r²SCAN single point, 8 runs (13 atoms): from 15 s (320 k-points, light settings) to 38 s (384 k-points, spin-polarised, light settings) on 4 vCPUs (AMD EPYC), summing to 3.9 min.", "r²SCAN single point, 34 runs (spin-polarised): from 12 s (13 atoms, 320 k-points, light settings) to 86 s (26 atoms, 300 k-points) on 16 vCPUs (AMD EPYC), summing to 18 min.", "r²SCAN relaxation, 5 runs (spin-polarised): from 17 s (13 atoms, 245 k-points, 6 steps) to 79 s (13 atoms, 245 k-points, 12 steps) on 16 vCPUs (AMD EPYC), summing to 4.2 min.", "r²SCAN single point with band energies (26 atoms, 300 k-points, bands at 116 k-points, spin-polarised): 2.7 min on 16 vCPUs (AMD EPYC).", "Together these used 7.0 vCPU-hours."]}}